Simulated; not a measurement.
{"formula": "MgTaN2", "space_group": "I4_1/amd", "property": "plasma frequency and Fermi velocity", "method": {"name": "r²SCAN", "program": "The DFT code and BoltzTraP2 26.3.1", "known_error": "In our tests on 28 metals, its plasma frequencies missed the measured ones by 13% in the median and were mostly too high, most of all in the magnets Fe and FeSn, at 1.7 and 2.6 times the measured."}, "notes": ["BoltzTraP2 interpolated the bands from 288 irreducible k-points. The sums over the Fermi surface are at 300 K, without spin–orbit coupling. The plasma frequency is Drude's, unscreened. All electrons are taken to have one mean free path λ, which isn't calculated. Correlations that make electrons heavier are left out."], "caution": "The crystal's structure or ground state is in some doubt; see the notes after the results.", "values": {"plasma_frequency_eV": 5.53, "rms_fermi_velocity_1e5_m_per_s": 7.67, "resistivity_times_mean_free_path_1e-16_ohm_m2": 12.8, "lowest_plasma_frequency_eV": 2.83, "highest_plasma_frequency_eV": 6.47, "resistivity_times_mean_free_path_along_best_axis_1e-16_ohm_m2": 9.53, "resistivity_times_mean_free_path_along_worst_axis_1e-16_ohm_m2": 41.9}, "structure": {"origin_choice": 2, "cell": {"a": 4.287, "c": 8.845}, "sites": [["Mg", "4a", 0, 0.75, 0.125], ["Ta", "4b", 0, 0.25, 0.375], ["N", "8e", 0, 0.25, 0.1236]], "relaxed_in": "r²SCAN", "starting_structure": "a calculated one from the Materials Project"}, "ground_state": {"method": "r²SCAN", "program": "dft", "energy_above_hull_meV_per_atom": 72, "magnetic_order": "none"}, "notes_on_the_results": {"notes": ["The plasma frequency is 6.47 eV in the ab plane and 2.83 along c, with a root mean square of 5.53. On their own k-mesh, these sums have 0.20 states per eV and atom at the Fermi level.", "The resistivity times λ is 9.53 × 10⁻¹⁶ Ω m² in the ab plane and 41.9 along c, with a harmonic mean of 12.8.", "The remaining notes are on the crystal's structure and ground state.", "Learned potentials relaxed some other structures of this formula and put them higher, and DFT didn't calculate them, so one may still be lower."]}, "run_times": {"this_property": ["r²SCAN single point with band energies, 2 runs (8 atoms, 600 k-points): 9 s (bands at 89 k-points) and 13 s (bands at 288 k-points) on 4 vCPUs (AMD EPYC).", "r²SCAN single point with band energies (8 atoms, 600 k-points, bands at 320 k-points): 7 s on 16 vCPUs (AMD EPYC).", "BoltzTraP2, band interpolation and Boltzmann transport, 2 runs (8 atoms, 4 bands): 8 s (89 irreducible k-points) and 8 s (288 irreducible k-points) on 4 vCPUs (Intel Xeon).", "Together these used 4.4 vCPU-minutes."]}}